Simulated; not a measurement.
{"formula": "BaMgBiI", "space_group": "R-3m", "property": "effective masses", "method": {"name": "r²SCAN+rVV10 without spin–orbit coupling or phonons, as the bare bands' conductivity masses, averaged over each edge's carriers at 300 K", "program": "The DFT code and BoltzTraP2 26.3.1", "known_error": "Without spin–orbit coupling, masses in compounds of Tl, Pb, Bi, Po or At can be far off, and in our tests on two lead chalcogenides were about four times the measured ones or more."}, "notes": ["A carrier's mass is the harmonic mean over directions.", "The distance to the next band is the least at one k-point, among the states within 0.1 eV of the edge.", "Spin–orbit coupling on its heavy atoms can change the masses markedly.", "Spin–orbit coupling splits a degenerate valence top, and can make the holes' density-of-states mass lighter.", "Values are capped at 50 mₑ. A heavier mass is only rough, and the interpolation's noise can make it far too light.", "Coordinates of k are in the reciprocal axes of the conventional cell.", "The remaining notes are on the crystal's structure and ground state.", "Without spin–orbit coupling, the gap in r²SCAN+rVV10 of a compound of Pb, Bi or Po can be far wider than the real one, as it is in PbTe and Bi₂Te₃.", "With spin–orbit coupling a gap in r²SCAN+rVV10 is usually too narrow, so it needn't be nearer the real one than the gap without."], "structure": {"cell": {"a": 4.913, "c": 45.726}, "sites": [["Ba", "6c", 0, 0, 0.09], ["Mg", "6c", 0, 0, 0.3113], ["Bi", "6c", 0, 0, 0.3757], ["I", "6c", 0, 0, 0.2019]], "relaxed_in": "r²SCAN+rVV10", "starting_structure": "a calculated one from the Alexandria database"}, "values": {"electron_mass_mₑ": 0.39, "electron_masses_by_direction_mₑ": {"in the ab plane": 0.28, "along c": 1.5}, "electron_density_of_states_mass_mₑ": 1.2, "effective_density_of_conduction_states_at_300_K_per_cm3": 3.4e+19, "conduction_bottom_at": "zone-boundary point k = (0, 0.5, 1)", "distance_to_the_next_conduction_band_eV": 0.25, "hole_mass_mₑ": 1.1, "hole_masses_by_direction_mₑ": {"in the ab plane": 0.75, "along c": "over 50"}, "hole_density_of_states_mass_mₑ": 2.3, "effective_density_of_valence_states_at_300_K_per_cm3": 8.6e+19, "valence_top_at": "Γ", "distance_to_the_next_valence_band_eV": 0.0}, "ground_state": {"method": "r²SCAN+rVV10", "program": "dft", "energy_above_hull_meV_per_atom": 46, "magnetic_order": "none"}, "notes_on_the_results": {"notes": ["Holes, whose edge lies at Γ: 0.75 mₑ in the ab plane and 53 along c, with a harmonic mean of 1.11. Their density-of-states mass, with all bands and valleys, is 2.28 mₑ. Two bands meet at the edge, to within 5 meV."]}, "run_times": {"this_property": ["r²SCAN+rVV10 single point with band energies (8 atoms, 49 k-points, bands at 24 k-points): 15 s on 4 vCPUs (Intel Xeon).", "r²SCAN+rVV10 single point with band energies, 5 runs (8 atoms, 49 k-points): from 12 s (bands at 126 k-points) to 40 s (bands at 320 k-points) on 16 vCPUs, summing to 94 s.", "BoltzTraP2, band interpolation and Boltzmann transport (8 atoms, 7 bands, 615 irreducible k-points): 13 s on 4 vCPUs (AMD EPYC).", "Together these used 27 vCPU-minutes."]}}